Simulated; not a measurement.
{"formula": "Sn", "space_group": "Fm-3m", "property": "surface energy and work function", "of": {"face": "(1 1 1)", "termination": "Sn, with Sn at 2.76 Å beneath it as cut"}, "method": {"name": "r²SCAN on a slab", "program": "dft"}, "notes": ["The cut breaks 30.3 Sn–Sn (3.38 Å) bonds per nm², for the two new faces together.", "The slab is bare and stoichiometric. A learned potential (PET-OMat) chose its cut and starting positions, from which r²SCAN relaxed it.", "The values leave out spin–orbit coupling.", "The remaining notes are on the crystal's structure and ground state.", "r²SCAN puts grey tin, the reference for Sn, about 0.1 eV per atom too far below white tin, the metal (against the real difference in Mehl et al., arXiv:2010.07168). So a metal's formation energy can be about 0.1 eV too high for each Sn atom, as our fit to measured intermetallics also finds, with a wide scatter. That changes its energy above the hull only where elemental Sn is a competing phase."], "caution": "Some of these results are doubtful; see the notes after them.", "structure": {"cell": {"a": 4.781}, "sites": [["Sn", "4a", 0, 0, 0]], "relaxed_in": "r²SCAN", "starting_structure": "a calculated one from the Materials Project", "slab": {"atoms": 6, "thickness_A": 16.6, "surface_cell": {"a": 3.38, "b": 3.38, "gamma": 60.0}}}, "values": {"surface_energy_J_per_m2": null, "work_function_eV": null}, "ground_state": {"method": "r²SCAN", "program": "dft", "energy_above_hull_meV_per_atom": 246, "magnetic_order": "none"}, "notes_on_the_results": {"notes": ["More than 3.5 Å below the face, neighbouring atoms move 1.7 Å against each other as the slab relaxes, so it may no longer be a piece of this crystal. So its figures are unreliable, and none is given as a value.", "The remaining notes are on the crystal's structure and ground state.", "The crystal's relaxation began in space group Immm with 1 atom in the primitive cell, and ended within 0.03 Å of the higher symmetry of space group Fm-3m.", "Started from a learned potential's guess instead, DFT relaxes the crystal into another form, with space group I4/mmm and 27.22 Å³ per atom, which is 16 meV per atom lower.", "Another structure of this formula, a measured one (COD 9008568) in space group Fd-3m, lies 246 meV per atom below the crystal."], "on_the_method": {"known_error": "None applies, since it gives no value."}}, "run_times": {"this_property": ["The learned potential PET-OMat, first guess at the structure, which DFT may not use (1 atom): 9 s on 4 vCPUs (AMD EPYC).", "The learned potential PET-OMat, screening and relaxations of candidate slabs, 3 runs (at most 112 atoms): from 18 s (1 face) to 50 s (7 faces) on 16 vCPUs (AMD EPYC), summing to 95 s.", "r²SCAN relaxation in a fixed cell, 4 runs (cell with vacuum): from 7 s (7 atoms, 121 k-points, 4 steps) to 1.8 min (18 atoms, 44 k-points, 23 steps) on 16 vCPUs (AMD EPYC), summing to 2.7 min.", "r²SCAN single point, 5 runs: from 18 s (6 atoms, 256 k-points, cell with vacuum) to 31 s (1 atom, 7,488 k-points) on 4 vCPUs (AMD EPYC), summing to 1.9 min.", "r²SCAN single point, 3 runs: from 15 s (2 atoms, 3,744 k-points) to 35 s (18 atoms, 96 k-points, cell with vacuum) on 16 vCPUs (AMD EPYC), summing to 66 s.", "Together these used 94 vCPU-minutes.", "These runs were for 4 cuts of its faces together."]}}